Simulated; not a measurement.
{"formula": "W3MoSe4S4", "space_group": "P3m1", "property": "relaxed structure and formation energy", "method": {"name": "r²SCAN+rVV10", "program": "our DFT code", "known_error": "On layered crystals in our tests, it missed measured formation enthalpies by 0.08 eV per atom and volumes by 1.9% on average. Its competing phases and elements may have used any of our builds. Put on one zero, their energies agreed within 0.13 meV per atom in nine of ten, but about one magnetic run in fifty ended in another state."}, "notes": ["The values with spin–orbit coupling rest on a further run, with no atom moved. All the others leave it out. In our tests on six compounds, our DFT code and VASP differed by 0.01 eV per atom on average in the coupling's effect on the formation energy.", "The hull is built from a list of measured and predicted phases of these elements, in the same method. Most of those were relaxed by a learned potential and then loosely by DFT, which in a few left the potential's cell as it was.", "In our tests the cohesive energies of 22 transition metals missed by 0.4 eV per atom on average, and a compound carries its elements' errors in proportion.", "A label such as W1 counts that element's sites, in the structure's order.", "The formation energy is relative to bcc W, bcc Mo, trigonal Se and orthorhombic S₈.", "With spin–orbit coupling a gap in r²SCAN+rVV10 is usually too narrow, so it needn't be nearer the real one than the gap without."], "caution": "Some of these results are doubtful; see the notes after them.", "structure": {"cell": {"a": 3.232, "c": 25.643}, "sites": [["W", "1a", 0, 0, 0], ["W", "1a", 0, 0, 0.4918], ["W", "1b", "1/3", "2/3", 0.2501], ["Mo", "1b", "1/3", "2/3", 0.7416], ["Se", "1a", 0, 0, 0.6759], ["Se", "1a", 0, 0, 0.8072], ["Se", "1b", "1/3", "2/3", 0.0659], ["Se", "1b", "1/3", "2/3", 0.9341], ["S", "1a", 0, 0, 0.1899], ["S", "1a", 0, 0, 0.3102], ["S", "1b", "1/3", "2/3", 0.4316], ["S", "1b", "1/3", "2/3", 0.5519]], "relaxed_in": "r²SCAN+rVV10", "before_relaxation": {"source": "a calculated one from the Alexandria database", "space_group": "P3m1", "cell": {"a": 3.253, "c": 29.719}, "sites": [["W", "1a", 0, 0, 0], ["W", "1a", 0, 0, 0.4939], ["W", "1b", "1/3", "2/3", 0.2446], ["Mo", "1b", "1/3", "2/3", 0.7499], ["Se", "1a", 0, 0, 0.6927], ["Se", "1a", 0, 0, 0.8071], ["Se", "1b", "1/3", "2/3", 0.0575], ["Se", "1b", "1/3", "2/3", 0.9425], ["S", "1a", 0, 0, 0.1924], ["S", "1a", 0, 0, 0.2968], ["S", "1b", "1/3", "2/3", 0.4417], ["S", "1b", "1/3", "2/3", 0.5461]]}}, "values": {"formation_energy_eV_per_atom": -0.787, "energy_above_hull_meV_per_atom": 14, "cohesive_energy_eV_per_atom": 5.31, "band_gap_eV": 0.87, "gap_is_direct": false, "least_direct_gap_eV": 0.99, "density_g_per_cm3": 7.81, "volume_Å3_per_atom": 19.33, "magnetic_order": "none", "formation_energy_with_spin_orbit_eV_per_atom": -0.768, "band_gap_with_spin_orbit_eV": 0.74, "least_direct_gap_with_spin_orbit_eV": 0.74, "dimensions_of_bonding": 2, "is_polar": true, "nearest_neighbours_Å": {"W–S": 2.42, "Mo–Se": 2.51, "W–Se": 2.52}, "neighbours": {"W1": "6 Se at 2.52 Å and 6 W at 3.23 Å [WSe₆ trigonal prism]", "W2 and W3": "6 S at 2.42 Å and 6 W at 3.23 Å [WS₆ trigonal prism]", "Mo": "6 Se at 2.51 Å and 6 Mo at 3.23 Å [MoSe₆ trigonal prism]", "Se1 and Se2": "3 Mo at 2.51 Å", "Se3 and Se4": "3 W at 2.52 Å", "S1, S2, S3 and S4": "3 W at 2.42 Å"}, "lowest_mixture_of_other_formulas": [{"formula": "WS2", "space_group": "P6_3/mmc", "share_of_atoms": 0.5, "formation_energy_eV_per_atom": -0.916, "structure_is_from": "the Materials Project"}, {"formula": "WMoSe4", "space_group": "P-6m2", "share_of_atoms": 0.5, "formation_energy_eV_per_atom": -0.685, "structure_is_from": "the Materials Project"}], "energy_above_that_mixture_meV_per_atom": 14}, "notes_on_the_results": {"notes": ["DFT reaches this structure both by itself and after a learned potential has taken the relaxation's first steps. No distortion of lower symmetry was looked for, except any that an order of spins or orbitals brings, so the crystal may be unstable against one.", "The crystal's relaxation moved far from the starting structure.", "Through its 6 Se, W1 shares edges with 6 W. Through their 6 S, W2 and W3 each share edges with 6 W. Through its 6 Se, Mo shares edges with 6 Mo.", "The strongest bonds, judged by their lengths, form layers, and the shortest contact between those is S–S at 3.63 Å.", "No moments survive from a start with parallel spins.", "The band gap is indirect, from Γ to K. The least direct gap lies at K.", "At its size, the gap in r²SCAN+rVV10 is typically 20 to 40% too narrow, by our tests, and can be under half the real one."]}, "run_times": {"relaxation_and_ground_state": ["The learned potential PET-MAD, first guess at the structure, which DFT may not use (12 atoms): 11 s on 4 vCPUs (AMD EPYC).", "Our DFT code, r²SCAN+rVV10 single point, 3 runs (12 atoms): from 8 s (64 k-points) to 18 s (49 k-points, spin-polarised) on 4 vCPUs (AMD EPYC), summing to 43 s.", "Our DFT code, r²SCAN+rVV10 relaxation, 3 runs (12 atoms): from 13 s (49 k-points, 2 steps) to 20 s (49 k-points, 7 steps) on 4 vCPUs (AMD EPYC), summing to 52 s.", "Our DFT code, r²SCAN+rVV10 relaxation (12 atoms, 225 k-points, 2 steps): 11 s on 16 vCPUs (AMD EPYC).", "Our DFT code, r²SCAN+rVV10 single point with band energies (12 atoms, 144 k-points, bands at 122 k-points): 20 s on 16 vCPUs (AMD EPYC).", "Our DFT code, r²SCAN+rVV10 single point with band energies (12 atoms, 144 k-points, bands at 21 k-points): 21 s on 4 vCPUs (AMD EPYC).", "Our DFT code, r²SCAN+rVV10+SOC single point with band energies, 2 runs (12 atoms, 64 k-points): 11 s (with a search for the band edges over many further k-points) and 12 s (bands at 9 k-points) on 16 vCPUs (AMD EPYC).", "Together these used 23 vCPU-minutes."]}}